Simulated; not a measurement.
{"formula": "C4SBr4", "space_group": "Pc", "property": "band gap", "method": {"name": "HSE06, without phonons or spin–orbit coupling, but for the values that name the coupling", "program": "dft", "known_error": ""}, "notes": ["Coordinates of k are in the reciprocal axes of the conventional cell."], "structure": {"cell": {"a": 8.757, "b": 3.934, "c": 12.361, "beta": 111.85}, "sites": [["C", "2a", 0, 0.1493, 0], ["C", "2a", 0.0632, 0.2955, 0.1082], ["C", "2a", 0.2388, 0.3019, 0.1536], ["C", "2a", 0.3023, 0.1619, 0.078], ["S", "2a", 0.1514, 0.018, 0.9525], ["Br", "2a", 0.3693, 0.477, 0.2995], ["Br", "2a", 0.5221, 0.1264, 0.0957], ["Br", "2a", 0.7806, 0.0823, 0.9052], ["Br", "2a", 0.9331, 0.468, 0.1859]], "relaxed_in": "r²SCAN+rVV10", "starting_structure": "a calculated one from the Materials Cloud three-dimensional crystals database, as copied in the data set Massive Atomic Diversity"}, "values": {"band_gap_eV": 3.87, "gap_type": "direct", "valence_top_at": "Γ", "conduction_bottom_at": "Γ", "least_direct_gap_eV": 3.87, "band_gap_with_spin_orbit_eV": 3.86}, "ground_state": {"method": "r²SCAN+rVV10", "program": "dft", "energy_above_hull_meV_per_atom": 286, "band_gap_eV": 3.01, "magnetic_order": "none"}, "notes_on_the_results": {"notes": ["The valence bands are as high at a point near k = (0.32, 0, −0.18), to within 0.01 eV.", "The gap with spin–orbit coupling is HSE06's, less the 0.01 eV that the coupling takes from the gap in r²SCAN on this structure."]}, "run_times": {"this_property": ["HSE06 single point with band energies (18 atoms, 18 k-points, bands at 7 k-points): 14 s on 16 vCPUs (AMD EPYC).", "r²SCAN single point (18 atoms, 24 k-points): 8 s on 4 vCPUs (AMD EPYC).", "r²SCAN single point (18 atoms, 120 k-points): 16 s on 16 vCPUs (Intel Xeon).", "r²SCAN single point with band energies (18 atoms, 24 k-points, bands at 72 k-points): 22 s on 16 vCPUs (Intel Xeon).", "r²SCAN single point with band energies (18 atoms, 24 k-points, bands at 16 k-points): 11 s on 4 vCPUs (AMD EPYC).", "r²SCAN+SOC single point with band energies (18 atoms, 24 k-points, with a search for the band edges over many further k-points): 67 s on 16 vCPUs (Intel Xeon).", "Together these used 33 vCPU-minutes.", "Of these, the runs added for a study of the band edges with spin–orbit coupling (methods run: r²SCAN, r²SCAN+SOC) used 29 vCPU-minutes.", "A calculation may also rest on runs that weren't added for it."]}}